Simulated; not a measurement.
{"formula": "La3BiO4Se3", "space_group": "Amm2", "property": "Bader charges", "method": {"name": "r²SCAN, with Bader's analysis of the density", "program": "our DFT code", "known_error": "In our tests on over 100 crystals, our DFT code's and VASP's mean charges of an element differed by 0.01 e in the median, and by about 0.3 e at most, in perchlorates, where our DFT code's match a calculation with all the electrons."}, "notes": ["Sites are numbered by element in the order of the structure's list, and are given only where an element's atoms differ by 0.05 e or more.", "A Bader charge is not an oxidation state: in a salt it's usually smaller, and in an alloy it also counts how the atoms share the space.", "Our own script averages the atoms' charges, and gives any maximum of the density on a bond between two like atoms of a non-metal or metalloid to those atoms.", "The values leave out spin–orbit coupling.", "The remaining notes are on the crystal's structure and ground state.", "Without spin–orbit coupling, the gap in r²SCAN of a compound of Pb, Bi or Po can be far wider than the real one, as it is in PbTe and Bi₂Te₃.", "With spin–orbit coupling a gap in r²SCAN is usually too narrow, so it needn't be nearer the real one than the gap without."], "values": {"mean_charges_e": {"La": 2.06, "Bi": 1.81, "O": -1.33, "Se": -0.88}, "charges_of_unlike_sites_e": {"Se1": -1.2, "Se2": -0.72}, "mean_basin_volumes_Å3": {"La": 20.0, "Bi": 19.1, "O": 14.3, "Se": 31.0}}, "structure": {"cell": {"a": 8.495, "b": 4.069, "c": 13.265}, "sites": [["La", "2a", 0, 0, 0], ["La", "4c", 0.2378, 0, 0.3121], ["Bi", "2b", 0.5, 0, 0.9776], ["O", "2a", 0, 0, 0.4127], ["O", "2b", 0.5, 0, 0.3862], ["O", "4c", 0.2494, 0, 0.9084], ["Se", "2a", 0, 0, 0.6892], ["Se", "4c", 0.3534, 0, 0.6407]], "relaxed_in": "r²SCAN", "starting_structure": "a calculated one, made by putting other elements into a structure from the Materials Project or the Crystallography Open Database and relaxing it with the learned potential PET-OMat"}, "ground_state": {"method": "r²SCAN", "program": "our DFT code", "energy_above_hull_meV_per_atom": 25, "magnetic_order": "none"}, "run_times": {"this_property": ["Our DFT code, r²SCAN single point with Bader charges (11 atoms, 162 k-points): 33 s on 4 vCPUs (AMD EPYC)."]}}